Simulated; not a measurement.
{"formula": "MnGa2Se3S", "space_group": "P1", "property": "surface energy and band edges", "of": {"face": "(0 1 -1)", "terminations": ["Se, with Ga at 0.57 Å beneath it as cut", "Se, with Mn at 0.69 Å beneath it as cut"]}, "method": {"name": "r²SCAN on a slab", "program": "dft"}, "notes": ["The cut breaks 2.9 Ga–Se (2.42 Å) and 2.9 Mn–Se (2.54 Å) bonds per nm², for the two new faces together.", "The slab's two sides differ, so its energy and stress are their means, and any pair of numbers is in the order of the terminations.", "The slab is bare and stoichiometric. A learned potential (PET-OMat) chose its cut.", "The remaining notes are on the crystal's structure and ground state.", "r²SCAN can choose the wrong magnetic order, or give one to a crystal that really has none."], "caution": "Some of these results are doubtful; see the notes after them.", "values": {"mean_surface_energy_J_per_m2": null, "ionisation_energy_eV": null, "electron_affinity_eV": null}, "structure": {"cell": {"a": 5.617, "b": 5.674, "c": 6.647, "alpha": 115.18, "beta": 114.21, "gamma": 90.54}, "sites": [["Mn", "1a", 0, 0, 0], ["Ga", "1a", 0.2412, 0.7315, 0.4869], ["Ga", "1a", 0.4842, 0.4854, 0.9931], ["Se", "1a", 0.104, 0.5861, 0.7231], ["Se", "1a", 0.6048, 0.1196, 0.7238], ["Se", "1a", 0.8573, 0.8676, 0.2614], ["S", "1a", 0.372, 0.3828, 0.2475]], "relaxed_in": "r²SCAN", "starting_structure": "a calculated one from the Open Quantum Materials Database", "slab": {"atoms": 42, "thickness_A": 30.1, "surface_cell": {"a": 5.62, "b": 6.65, "gamma": 114.7}}}, "ground_state": {"method": "r²SCAN", "program": "dft", "energy_above_hull_meV_per_atom": 4, "magnetic_order": "antiferromagnetic"}, "notes_on_the_results": {"notes": ["As cut, the slab has an electric field inside, from a polar cut or from charge that passes between its sides, and it wasn't relaxed. Another termination of this face needn't have one. Such a field tilts a slab's levels, and makes its energy depend on its thickness. So its figures are unreliable, and none is given as a value.", "The remaining notes are on the crystal's structure and ground state.", "Without a U, the gap in r²SCAN of a compound with moments on an open d shell can be several times too narrow."], "on_the_method": {"known_error": "None applies, since it gives no value."}}, "run_times": {"this_property": ["The learned potential PET-OMat, first guess at the structure, which DFT may not use (14 atoms): 7 s on 4 vCPUs (AMD EPYC).", "The learned potential PET-OMat, screening and relaxations of candidate slabs, 6 runs (at most 96 atoms): from 64 s (1 face) to 3.3 min (13 faces) on 16 vCPUs, summing to 11 min.", "r²SCAN single point, 33 runs (spin-polarised): from 9 s (14 atoms, 40 k-points) to 13 min (70 atoms, 54 k-points, cell with vacuum) on 16 vCPUs, summing to 1.8 h.", "r²SCAN single point (14 atoms, 30 k-points, spin-polarised): 33 s on 4 vCPUs (Intel Xeon).", "r²SCAN relaxation in a fixed cell, 2 runs (4 k-points, spin-polarised, cell with vacuum): 4.1 min (56 atoms, 12 steps) and 4.1 min (84 atoms, 7 steps) on 16 vCPUs (AMD EPYC).", "r²SCAN single point with band energies (84 atoms, 9 k-points, bands at 14 k-points, spin-polarised, cell with vacuum): 6.0 min on 16 vCPUs (AMD EPYC).", "r²SCAN single point with band energies (14 atoms, 24 k-points, bands at 1 k-point, spin-polarised): 34 s on 4 vCPUs (AMD EPYC).", "HSE06 single point with band energies (14 atoms, 24 k-points, bands at 5 k-points, spin-polarised): 55 s on 16 vCPUs (AMD EPYC).", "HSE06 single point (56 atoms, 4 k-points, spin-polarised, cell with vacuum): 11 min on 16 vCPUs (AMD EPYC).", "Together these used 39 vCPU-hours.", "These runs were for 9 cuts of its faces together."]}}